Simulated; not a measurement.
{"formula": "Na2PdBr5", "space_group": "Cmcm", "property": "orbital make-up of the electronic states", "method": {"name": "r²SCAN+rVV10, with Löwdin's projections of the states", "program": "our DFT code", "known_error": "In our tests on 61 crystals, our DFT code and VASP agreed within 0.05 eV on a centre and 1 point on a share nine times in ten, but another choice of orbitals often changes a share by 10 to 60% of itself, and typically moves a centre by 0.1 eV, or by 0.3 for an early metal's d and 0.7 for a metal's p."}, "notes": ["Our DFT code projects the states on free atoms' orbitals, made orthogonal by Löwdin's method, and our own script averages over energy, so counts and shares are approximate.", "A shell's centre is the mean energy of the middle 80% of its filled states, over all its element's atoms, and its marks are the means around their 10% and 90% points. Its count includes its share of the bonds, so a formally empty shell has one too.", "Energies are from the Fermi level, and states are counted down to −12 eV, or −17 for Br 4p. A shell may have gaps between its marks, so its centre is a mean and needn't be a level. Weight in a distant band can pull a mark far out, and the centre too.", "Densities of states are of both spins, and are converged to about 5%, except beside narrow peaks and in dips. Those at the Fermi level are averaged over about 0.1 eV, so beside a steep edge they take in its tail.", "The rest of the states lies in shells that aren't named, such as most elements' outer s, or in no orbital, as between the atoms. Most metals' empty p shells aren't projected on, so their neighbours' counts and shares take in part of that weight.", "These states are calculated without spin–orbit coupling, which would split Br 4p."], "caution": "The crystal's structure or ground state is in some doubt; see the notes after the results.", "values": {"filled_shells": {"Pd 4d": {"electrons_per_atom": 8.7, "centre_eV": -3.16, "lower_mark_eV": -4.7, "upper_mark_eV": -1.2}, "Br 4p": {"electrons_per_atom": 5.4, "centre_eV": -2.32, "lower_mark_eV": -4.3, "upper_mark_eV": -1.1}}, "states_at_the_fermi_level_per_eV_per_atom": 0.084, "mean_states_per_eV_per_atom_in_ranges_from_the_fermi_level": {"−1.5 to 0 eV": 0.81, "−0.3 to 0 eV": 0.084, "0 to 0.3 eV": 0.089, "0 to 1.5 eV": 0.25}, "shares_at_the_fermi_level_percent": {"Br 4p": 59, "Pd 4d": 37, "the rest": 4}, "states_at_the_fermi_level_per_eV_per_atom_of_its_element": {"Pd 4d": 0.25, "Br 4p": 0.08}}, "structure": {"cell": {"a": 5.556, "b": 13.127, "c": 12.703}, "sites": [["Na", "8f", 0, 0.1717, 0.0753], ["Pd", "4c", 0, 0.8128, 0.25], ["Br", "4c", 0, 0.3136, 0.25], ["Br", "8f", 0, 0.0541, 0.6152], ["Br", "8f", 0, 0.3214, 0.6098]], "relaxed_in": "r²SCAN+rVV10", "starting_structure": "a calculated one from the Alexandria database"}, "ground_state": {"method": "r²SCAN+rVV10", "program": "our DFT code", "energy_above_hull_meV_per_atom": 51, "magnetic_order": "none"}, "notes_on_the_results": {"notes": ["Within 1.5 eV of the Fermi level the density of states, per eV and atom and averaged over about 0.1 eV, is highest (2.01) at −1.40 eV. It stays above half of that from −2.18 to −0.88 eV, which reaches beyond those 1.5 eV. Within 1.5 eV of the Fermi level it is lowest (0.083) at −0.30 eV.", "The remaining notes are on the crystal's structure and ground state.", "In our runs, under 1% of the halogen-rich crystals that began from a measured structure were metals without moments. So the real crystal may distort, split its valences or take moments, and have a gap, though HSE06 seldom opened one in such a metal's own structure."]}, "run_times": {"this_property": ["Our DFT code, r²SCAN+rVV10 single point with density of states (16 atoms, 147 k-points, 1,014-point k-mesh for the density of states): 55 s on 16 vCPUs (Intel Xeon)."]}}